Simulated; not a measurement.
{"formula": "Ag2AsSe2S", "space_group": "Cmc2_1", "property": "relaxed structure and formation energy", "method": {"name": "r²SCAN+rVV10", "program": "dft"}, "notes": ["The hull is built from a list of measured and predicted phases of these elements, in the same method. Most of those were relaxed by a learned potential and then loosely by DFT, which in a few left the potential's cell as it was.", "In our tests the cohesive energies of 22 transition metals missed by 0.4 eV per atom on average, and a compound carries its elements' errors in proportion.", "The states at the Fermi level are averaged over about 0.1 eV.", "The formation energy is relative to fcc Ag, grey As, trigonal Se and orthorhombic S₈.", "Our list of phases has no other structure of this formula, so none was compared.", "r²SCAN+rVV10 puts Cu's and Ag's filled d levels too high, so such a compound's gap is typically 0.6 to 1.1 eV too narrow, and can close."], "values": {"formation_energy_eV_per_atom": -0.048, "energy_above_hull_meV_per_atom": 94, "cohesive_energy_eV_per_atom": 3.03, "band_gap_eV": 0.0, "states_at_fermi_level_per_eV_per_atom": 0.27, "unenhanced_sommerfeld_coefficient_mJ_per_K2_per_mol_of_atoms": 0.65, "density_g_per_cm3": 5.47, "volume_Å3_per_atom": 24.32, "magnetic_order": "none", "dimensions_of_bonding": 3, "is_polar": true, "nearest_neighbours_Å": {"As–S": 2.19, "As–Se": 2.38, "Ag–Se": 2.56}, "neighbours": {"Ag": "3 Se (1 at 2.56, 1 at 2.66 and 1 at 2.75 Å), 1 S at 2.57 Å and 1 Ag at 3.21 Å [AgSe₃S, with angles of 91 to 130°]", "As": "1 S at 2.19 Å and 2 Se at 2.38 Å [AsSSe₂ trigonal pyramid]", "Se": "1 As at 2.38 Å and 3 Ag (1 at 2.56, 1 at 2.66 and 1 at 2.75 Å)", "S": "1 As at 2.19 Å and 2 Ag at 2.57 Å"}, "lowest_mixture_of_other_formulas": [{"formula": "Ag3AsSe3", "space_group": "Pnma", "share_of_atoms": 0.389, "formation_energy_eV_per_atom": -0.136}, {"formula": "AgAsS2", "space_group": "R-3", "share_of_atoms": 0.333, "formation_energy_eV_per_atom": -0.178, "structure_is_from": "the Materials Project"}, {"formula": "AgSe2", "space_group": "Pa-3", "share_of_atoms": 0.167, "formation_energy_eV_per_atom": -0.088, "structure_is_by_analogy": true}, {"formula": "AgAsSe2", "space_group": "R-3", "share_of_atoms": 0.111, "formation_energy_eV_per_atom": -0.141, "structure_is_by_analogy": true}], "energy_above_that_mixture_meV_per_atom": 94}, "structure": {"cell": {"a": 11.401, "b": 6.723, "c": 7.615}, "sites": [["Ag", "8b", 0.1406, 0.1612, 0], ["As", "4a", 0, 0.3666, 0.4345], ["Se", "8b", 0.166, 0.1835, 0.3338], ["S", "4a", 0, 0.3485, 0.795]], "relaxed_in": "r²SCAN+rVV10", "before_relaxation": {"source": "a calculated one from the Alexandria database", "space_group": "Cmc2_1", "cell": {"a": 11.954, "b": 6.964, "c": 7.535}, "sites": [["Ag", "8b", 0.1526, 0.1773, 0], ["As", "4a", 0, 0.3406, 0.4638], ["Se", "8b", 0.162, 0.1702, 0.3483], ["S", "4a", 0, 0.371, 0.8362]]}}, "notes_on_the_results": {"notes": ["DFT reaches this structure both by itself and after a learned potential has taken the relaxation's first steps. No distortion of lower symmetry was looked for, except any that an order of spins or orbitals brings, so the crystal may be unstable against one.", "Through its 3 Se and 1 S, Ag shares corners with 7 Ag (Ag–S/Se–Ag 77 to 125°) and 4 As. Through its 2 Se and 1 S, As shares corners with 8 Ag.", "No lower state came from starting with parallel spins.", "It has no gap, as the valence and conduction bands overlap, by at least 0.39 eV."], "on_the_method": {"known_error": "On compounds with a large volume per atom in our tests, it missed measured formation enthalpies by 0.06 eV per atom and volumes by 1.7% on average. Its competing phases and elements may have used any of our builds. Put on one zero, their energies agreed within 0.13 meV per atom in nine of ten, but about one magnetic run in fifty ended in another state."}}, "run_times": {"relaxation_and_ground_state": ["The learned potential PET-MAD, first guess at the structure, which DFT may not use (12 atoms): 17 s on 4 vCPUs (AMD EPYC).", "r²SCAN+rVV10 single point, 3 runs (12 atoms): from 24 s (135 k-points, light settings) to 28 s (36 k-points, spin-polarised) on 4 vCPUs (AMD EPYC), summing to 79 s.", "r²SCAN+rVV10 single point, 3 runs (12 atoms): from 13 s (135 k-points, spin-polarised, light settings) to 17 s (360 k-points) on 16 vCPUs (AMD EPYC), summing to 43 s.", "r²SCAN+rVV10 relaxation, 3 runs (12 atoms): from 16 s (48 k-points, 9 steps) to 30 s (144 k-points, 10 steps) on 16 vCPUs (AMD EPYC), summing to 69 s.", "r²SCAN+rVV10 single point with band energies, 3 runs (12 atoms, 144 k-points): from 12 s (bands at 23 k-points) to 41 s (bands at 464 k-points) on 16 vCPUs (AMD EPYC), summing to 78 s.", "r²SCAN+rVV10 single point with band energies (12 atoms, 144 k-points, bands at 8 k-points): 30 s on 4 vCPUs (AMD EPYC).", "Together these used 59 vCPU-minutes."]}}